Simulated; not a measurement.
{"formula": "TiV2Ru5B2", "space_group": "P4/mbm", "property": "orbital make-up of the electronic states", "method": {"name": "r²SCAN, with Löwdin's projections of the states", "program": "our DFT code", "known_error": "In our tests on 61 crystals, our DFT code and VASP agreed within 0.05 eV on a centre and 1 point on a share nine times in ten, but another choice of orbitals often changes a share by 10 to 60% of itself, and typically moves a centre by 0.1 eV, or by 0.3 for an early metal's d and 0.7 for a metal's p."}, "notes": ["Our DFT code projects the states on free atoms' orbitals, made orthogonal by Löwdin's method, and our own script averages over energy, so counts and shares are approximate.", "A shell's centre is the mean energy of the middle 80% of its filled states, over all its element's atoms, and its marks are the means around their 10% and 90% points. Its count includes its share of the bonds, so a formally empty shell has one too.", "Energies are from the Fermi level, and states are counted down to −12 eV, or −17 for Ti 3d, V 3d and B 2p. A shell may have gaps between its marks, so its centre is a mean and needn't be a level. Weight in a distant band can pull a mark far out, and the centre too.", "Densities of states are of both spins, and are converged to about 5%, except beside narrow peaks and in dips. Those at the Fermi level are averaged over about 0.1 eV, so beside a steep edge they take in its tail.", "The rest of the states lies in shells that aren't named, such as most elements' outer s, or in no orbital, as between the atoms. Most metals' empty p shells aren't projected on, so their neighbours' counts and shares take in part of that weight.", "The remaining notes are on the crystal's structure and ground state.", "r²SCAN can give a metal moments that are too large, or that the real one lacks, and can choose the wrong order."], "caution": "The crystal's structure or ground state is in some doubt; see the notes after the results.", "values": {"filled_shells": {"Ti 3d": {"electrons_per_atom": 2.8, "centre_eV": -2.53, "lower_mark_eV": -4.6, "upper_mark_eV": -0.9}, "V 3d": {"electrons_per_atom": 3.7, "centre_eV": -1.95, "lower_mark_eV": -4.4, "upper_mark_eV": -0.5}, "Ru 4d": {"electrons_per_atom": 7.3, "centre_eV": -3.01, "lower_mark_eV": -5.7, "upper_mark_eV": -0.9}, "B 2p": {"electrons_per_atom": 2.5, "centre_eV": -4.58, "lower_mark_eV": -6.3, "upper_mark_eV": -1.4}}, "states_at_the_fermi_level_per_eV_per_atom": 0.24, "mean_states_per_eV_per_atom_in_ranges_from_the_fermi_level": {"−1.5 to 0 eV": 0.87, "−0.3 to 0 eV": 0.42, "0 to 0.3 eV": 0.21, "0 to 1.5 eV": 0.78}, "shares_at_the_fermi_level_percent": {"Ru 4d": 48, "V 3d": 32, "Ti 3d": 5, "B 2p": 5, "the rest": 10}, "states_at_the_fermi_level_per_eV_per_atom_of_its_element": {"Ti 3d": 0.13, "V 3d": 0.38, "Ru 4d": 0.23, "B 2p": 0.057}}, "structure": {"cell": {"a": 9.144, "c": 2.94}, "sites": [["Ti", "2a", 0, 0, 0], ["V", "4g", 0.177, 0.677, 0], ["Ru", "2c", 0, 0.5, 0.5], ["Ru", "8j", 0.0744, 0.2139, 0.5], ["B", "4g", 0.376, 0.876, 0]], "relaxed_in": "r²SCAN", "starting_structure": "a calculated one from the Alexandria database"}, "ground_state": {"method": "r²SCAN", "program": "our DFT code", "energy_above_hull_meV_per_atom": 80, "magnetic_order": "antiferromagnetic", "kind_of_order_is_decided_in_this_method": false}, "notes_on_the_results": {"notes": ["Within 1.5 eV of the Fermi level the density of states, per eV and atom and averaged over about 0.1 eV, is highest (1.25) at −1.45 eV. Within 1.5 eV of the Fermi level it is lowest (0.21) at +0.10 eV.", "The remaining notes are on the crystal's structure and ground state.", "The magnetic order is undecided, since the lowest states are too close to rank with confidence."]}, "run_times": {"this_property": ["Our DFT code, r²SCAN single point with density of states (20 atoms, 192 k-points, 1,232-point k-mesh for the density of states, spin-polarised): 9.2 min on 16 vCPUs (Intel Xeon)."]}}